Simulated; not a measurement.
{"step": "Zr(C2H5)Cp2Cl* + H* → ZrCp2Cl* + C2H6*", "abbreviations": {"Cp": "cyclopentadienyl, C5H5"}, "face": "D0₂₃-ZrAl₃(110)", "about": "Part of a network of reactions for the thermal atomic layer deposition of ZrAl3 on itself. The slab was cut from the crystal at rev-vdW-DF2's lattice (a = 4.007, c = 17.296 Å), and is 8.6 Å thick, with its lowest 57% of atoms held and Al outermost. In rev-vdW-DF2 it had the lowest surface energy of 26 endings of 5 low-index faces that aren't polar, each in its smallest cell, at chemical potentials midway between those of the film's equilibria with its two neighbouring solids. In rev-vdW-DF2's tests of this slab with Cl, CO and an adatom, a finer k-mesh than the energies' moved an energy of adsorption by up to 0.03 eV (1.9%), a wider cell (where the site was the same) by 0.01 eV (0.7%), and more held layers by 0.05 eV (3.6%), where the percentages are of those energies' mean size. The film is taken to be this form of the crystal, though it may grow in another, or be amorphous.", "method": "Plane-wave PAW DFT in our DFT code. rev-vdW-DF2 made the structures and vibrations, from starts that learned potentials proposed, and r²SCAN+rVV10, optB88-vdW and RPBE are single points on those structures. optB88-vdW is close kin to rev-vdW-DF2, so their agreement shows little, and RPBE has no dispersion, so it binds large fragments too weakly. A star marks what is adsorbed. Each fragment is alone in its cell on a clean face, where a film that grows is crowded and rough. Energies are electronic, with no zero-point energy unless they say so. The slab is Al110Zr30, with its lowest 80 atoms held, in a cell of 2.45 nm² by 27.5 Å, with a dipole correction. Its k-mesh is 2×2 shifted for structures and 2×2 shifted for energies, which are extrapolated from a Gaussian smearing of 0.2 eV. Each energy had a search for lower electronic states. rev-vdW-DF2's also tested for a magnet, and the other methods have spin only where it found one. Wavenumbers are with the slab held still, so by the reduced mass the stretch of a bond to one of its atoms is too low, by up to about half where that atom is much the lighter. Reactants and products are each at their lowest found, and apart, from runs that aren't among those timed here. Atoms count as bonded within 1.22 times the sum of their covalent radii plus 0.1 Å, and hollows of different stacking aren't told apart.", "search": "The learned potential PET-MAD began 18 scans and 40 guesses with the bonds half made, and refined the lowest, which it also tried at 24 other places. Another learned potential climbed from 32 copies of the lowest tops. DFT tried 4 of the lowest paths, and a lower one may exist. Moves between sites and conformers are taken to be faster than the step. One calculator jumped between all these structures, which is the likely cause of any warning on its trajectory's energy.", "known_errors": ["Against 15 barriers of small molecules on Ru, Rh, Ir and NiAl, derived from measurements (three are those of functionals that match molecular beams, one of them RPBE), the mean absolute error was 0.41 eV (46% of the mean size) in rev-vdW-DF2, 0.50 (55%) in r²SCAN+rVV10, 0.35 (39%) in optB88-vdW and 0.16 (18%) in RPBE. On average rev-vdW-DF2 put the 7 from the gas 0.56 eV (77%) too low, the 5 splittings on the surface 0.29 eV (31%) too low and the 3 recombinations 0.28 eV (22%) too high. In rev-vdW-DF2, 29 differences between them of over 0.2 eV (0.87 on average) were 58% off, and 86% had the right sign. So rev-vdW-DF2 missed our pass mark (0.2 eV and 25%, with differences under 50% off and 85% right in sign). RPBE met it. Trends between faces are barely tested. No measured case had a halogen, a precursor or a large ligand, or was on Mo or a silicide.", "In all 26 whole reactions that were checked against tabulated enthalpies (of metal halides, carbonyls and RuO₄), all four methods put the way from the gaseous precursor to the film too far uphill, by a mean 1.6 to 1.9 eV a molecule (47% to 57% of the mean size). Their spread doesn't show this error, and how it's shared among the steps is unknown.", "A random 162 steps were searched again on PET-MAD alone, about three times as hard and from another seed. In rev-vdW-DF2 its top was over 0.1 eV lower (about 14% of a typical barrier) in 24, and that much higher in 11. Only 10 of the lower ones were converged saddles that lead to the products, and those were at most 0.5 eV lower.", "As a test of the program alone, VASP made r²SCAN+rVV10 single points on the same structures for 1099 steps of smaller fragments without spin. Its barriers differed from our DFT code's by a mean 0.004 eV (0.6% of their mean size), and by at most 0.03."], "outcome": "The top is a saddle that was converged on DFT's forces, with a negative curvature along its mode. DFT relaxations from its two sides gave the structures before and after it. Those could stop at 0.05 eV/Å, so either may be a shelf and no true minimum.", "top_above_the_reactants_eV": {"rev-vdW-DF2": 0.63, "r²SCAN+rVV10": 0.71, "optB88-vdW": 0.67, "RPBE": 1.04, "range": "0.41 eV, 54% of their mean size (0.08 eV without RPBE)"}, "reaction_energy_eV": {"rev-vdW-DF2": -0.88, "r²SCAN+rVV10": -0.78, "optB88-vdW": -0.84, "RPBE": -0.83, "range": "0.10 eV, 12% of their mean size (0.10 eV without RPBE)", "signs": "agree"}, "rates": {"about": "By transition-state theory, at kT/h over the highest in free energy of the top and the two sides, with no tunnelling, diffusion or count of equivalent paths. Where two fragments meet, a constant is per site, and is to be multiplied by both coverages. The adsorbate's atoms vibrate harmonically on a rigid slab, with imaginary modes and those under 50 cm⁻¹ raised to that, which understates the entropy of what is loosely bound.", "°C": [200, 300, 400], "forward": {"rev-vdW-DF2_zero_point_change_to_the_top_eV": 0.02, "rev-vdW-DF2_prefactor_over_the_top_at_300_°C_per_s": "1.1e+12", "log10_rate_constant_per_s": {"rev-vdW-DF2": [5.1, 6.3, 7.2], "r²SCAN+rVV10": [4.2, 5.6, 6.5], "optB88-vdW": [4.7, 6.0, 6.9], "RPBE": [0.7, 2.6, 4.0], "range": [4.4, 3.7, 3.2], "range_without_RPBE": [0.9, 0.7, 0.7]}}, "backward": {"rev-vdW-DF2_zero_point_change_to_the_top_eV": -0.1, "rev-vdW-DF2_prefactor_over_the_top_at_300_°C_per_s": "7.3e+09", "log10_rate_constant_per_s": {"rev-vdW-DF2": [-5.1, -2.5, -0.7], "r²SCAN+rVV10": [-4.9, -2.4, -0.6], "optB88-vdW": [-5.1, -2.5, -0.7], "RPBE": [-9.0, -5.7, -3.4], "range": [4.1, 3.3, 2.8], "range_without_RPBE": [0.2, 0.1, 0.1]}}}, "in_rev-vdW-DF2": {"apart": {"Zr(C2H5)Cp2Cl*": "Cl to 1 Al", "H*": "H to 2 Al", "ZrCp2Cl*": "Zr to 1 Al; Cl to 1 Al", "C2H6*": "no bond to the slab"}, "along_the_path": {"before": {"eV_against_the_top_on_the_structures_mesh": -0.81, "parting_Zr1–C2_Å": 2.36, "forming_C2–H30_Å": 2.55, "bonded": "Cl to 1 Al; H to 1 Al"}, "top": {"eV_against_the_top_on_the_structures_mesh": 0.0, "parting_Zr1–C2_Å": 2.55, "forming_C2–H30_Å": 1.49, "bonded": "Zr to 1 Al; Cl to 1 Al; H to 1 Al"}, "after": {"eV_against_the_top_on_the_structures_mesh": -1.57, "parting_Zr1–C2_Å": 5.31, "forming_C2–H30_Å": 1.1, "bonded": "Zr to 1 Al; Cl to 1 Al"}}, "at_the_top": {"bonds_to_the_slab_Å": {"Zr1–Al(s)": [3.34], "Cl29–Al(s)": [2.29], "H30–Al(s)": [2.01]}, "own_bonds_Å": {"Zr1–C2": 2.55, "C2–C5": 1.52, "Zr1–C9": 2.53, "Zr1–C11": 2.55, "C9–C11": 1.42, "Zr1–C13": 2.54, "C11–C13": 1.41, "Zr1–C15": 2.51, "C13–C15": 1.42, "Zr1–C17": 2.51, "C9–C17": 1.42, "C15–C17": 1.42, "Zr1–C19": 2.52, "Zr1–C21": 2.5, "C19–C21": 1.42, "Zr1–C23": 2.52, "C21–C23": 1.42, "Zr1–C25": 2.57, "C23–C25": 1.42, "Zr1–C27": 2.56, "C19–C27": 1.43, "C25–C27": 1.41, "Zr1–Cl29": 2.68, "Zr1–H30": 1.98}, "bader_charge_e": -0.58, "bader_charges_e": {"Zr1": 1.84, "C2": -0.23, "C5": 0.01, "C9": -0.15, "C11": -0.13, "C13": -0.14, "C15": -0.15, "C17": -0.15, "C19": -0.15, "C21": -0.15, "C23": -0.15, "C25": -0.12, "C27": -0.14, "Cl29": -0.82}, "work_function_eV": {"clean": 4.21, "with_it": 3.58}, "largest_move_of_a_slab_atom_Å": 0.29, "wavenumbers_cm-1": "1054i 31 32 34 44 52 65 81 126 145 148 159 177 184 221 235 247 252 258 275 280 289 314 332 348 596 600 603 605 645 785 792 796 800 804 811 815 829 832 833 835 880 893 900 905 909 988 1000 1002 1008 1017 1039 1050 1051 1058 1061 1124 1125 1141 1205 1245 1249 1358 1359 1362 1366 1367 1398 1423 1424 1430 1432 1435 1441 1562 2885 2904 2950 2961 3012 3106 3117 3128 3131 3133 3143 3145 3145 3155 3158", "structure_Å": "Zr1 0.00 0.00 3.56; C2 2.37 -0.81 3.07; H3 2.43 -1.76 2.50; H4 2.38 -1.11 4.13; C5 3.56 0.09 2.75; H6 3.77 0.80 3.56; H7 3.40 0.67 1.83; H8 4.47 -0.51 2.59; C9 0.16 -2.25 4.70; H10 1.08 -2.53 5.22; C11 -0.15 -2.53 3.34; H12 0.49 -3.03 2.61; C13 -1.44 -2.03 3.07; H14 -1.95 -2.06 2.11; C15 -1.94 -1.43 4.27; H16 -2.91 -0.95 4.38; C17 -0.95 -1.58 5.27; H18 -1.04 -1.26 6.31; C19 1.57 1.35 5.00; H20 2.50 0.91 5.33; C21 0.33 1.29 5.68; H22 0.15 0.79 6.63; C23 -0.63 2.02 4.93; H24 -1.68 2.15 5.18; C25 0.03 2.56 3.79; H26 -0.43 3.15 3.00; C27 1.37 2.14 3.82; H28 2.13 2.38 3.07; Cl29 -2.17 1.00 2.34; H30 1.31 -0.33 2.13; Al(s) 0.53 -0.27 0.27; Al(s) -2.03 1.23 0.07"}}, "notes": ["Whatever has over nine atoms other than H is in a wider cell than the rest. Each energy is taken against its own cell's clean slab."], "notes_on_the_results": {"doubts": ["The minimum just before the top, with the reactants side by side, lies 0.19 eV below them apart, so the barrier from there is that much higher."]}, "run_times": ["a search for a fragment's poses with the learned potential PET-MAD (169 atoms): 1,705 s on 16 vCPUs (Intel Xeon).", "a search for a step's saddles with the learned potential PET-MAD (170 atoms): 3,805 s on 16 vCPUs (AMD EPYC).", "rev-vdW-DF2 search for a saddle and its ends in our DFT code, with the learned potential PET-MAD choosing the steps, 2 runs (170 atoms): 1,772 to 2,331 s each on 16 vCPUs (AMD EPYC).", "rev-vdW-DF2 relaxation of a slab in our DFT code (140 atoms): 65 s on 16 vCPUs (AMD EPYC).", "rev-vdW-DF2 single point on a slab in our DFT code, with a search for lower electronic states, 3 runs (140 to 170 atoms): 54 to 725 s each on 16 vCPUs (AMD EPYC, Intel Xeon).", "r²SCAN+rVV10 single point on a slab in our DFT code, with a search for lower electronic states, 2 runs (140 to 170 atoms): 318 to 414 s each on 16 vCPUs (Intel Xeon).", "optB88-vdW single point on a slab in our DFT code, with a search for lower electronic states, 2 runs (140 to 170 atoms): 64 to 87 s each on 16 vCPUs (AMD EPYC, Intel Xeon).", "RPBE single point on a slab in our DFT code, with a search for lower electronic states, 2 runs (140 to 170 atoms): 33 to 47 s each on 16 vCPUs (AMD EPYC).", "searches for saddles and their ends with a learned potential, and not DFT (170 atoms): 13 s on one shared H100.", "rev-vdW-DF2 force constants of an adsorbate by finite differences in our DFT code, 5 runs (170 atoms): 1,079 to 4,381 s each on 16 vCPUs (AMD EPYC, Intel Xeon)."]}